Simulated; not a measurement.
{"case": "Te in place of Ge or Si at the interface of Ge on Si(111)", "method": "The results below are calculated by density functional theory, and not measured. Each follows the name of its functional. The learned potential PET-MAD relaxed 137 starting structures. From its lowest, undistorted sites, forms found in other regions and displacements of the best, r²SCAN in our DFT code (PAW, 500 eV, Gaussian smearing of 0.1 eV) relaxed 28 to 0.02 eV/Å on a shifted 3×3 k-mesh, and gave the listed sites' values on 9×9. The cell keeps the clean superlattice's size. HSE06, also in our DFT code, ran on the whole cell at r²SCAN's structures. Its value is its difference from r²SCAN on 3×3, added to r²SCAN's. Taking that on 2×2 instead moves the energies and shifts that are given by up to 0.01 eV. Band edges are the bulk crystal's in the same functional, placed in the cell by the potential at its atoms. A site has spin only where a moment is given. Nothing has spin–orbit coupling.", "check_against_measurements": "Eight partition energies, of B, P and As between Si or Ge and SiGe and of Be and Zn at junctions on GaAs and InP, were compared with values worked out from measured concentrations, after scaling to the measured alloy where that differed. r²SCAN had the preferred side right in all eight and missed them by 0.05 eV (root mean square), and HSE06 by 0.07 eV, against 0.12 eV for guessing no preference. Arsenic was tested only against Ge, and the values on Si are means over two ordered alloys, of which that with 25% Ge gave P no preference. No measurement tested the segregation energies to the interface itself, the shifts, the offsets, any interstitial, any other dopant or host, or any other sort of junction.", "numerical_checks": "In 13 cases at such junctions, r²SCAN single points in VASP came within 0.02 eV of our DFT code's for one segregation energy each and any shift, and a finer k-mesh moved those by up to 0.02 eV. A longer search found no lower site for that energy. In eight more, with Li, Na, Cu, Br, Tl, Pb, Sc and Cd, r²SCAN in VASP came within 0.03 eV.", "limits": "This is one ordered interface at 0 K, with one dopant atom in each cell. It has no steps, dislocations, vacancies, clusters or second phases, which can dominate a real sample, and nothing tests whether so much of the dopant would dissolve.", "interface": "Calculated figures here are r²SCAN's, unless another method is named. The cell is a coherent (111) superlattice of 28 Å of Si and 30 Å of Ge, in the diamond structure, at r²SCAN's lattice constant of Si (a = 5.444 Å). The Ge is compressed by 4.1% in the plane. The interfaces lie between bilayers. In r²SCAN the clean cell has a gap of only 0.11 eV on a k-mesh through Γ, so a small shift of the bands can move charge between the layers. The atoms and the period were relaxed in r²SCAN from the ideal lattice's sites. No intermixed or stepped interface was tried, and there are no dislocations.", "definitions": "The segregation energy is that of the cell with Te on the lowest site found at the interface, less that with it on the lowest found in one side's interior, both in place of Ge or Si. It is negative where the dopant prefers the interface, which reaches from about 4.5 Å under the boundary to 3.3 Å over it. The boundary is the height at which Si, below, meets Ge. The energies in sites count from that lowest site at the interface. Every cell is neutral and has one dopant, so in an interior too the dopants form a sheet. Its carriers can pass to the other side, 1 to 2 nm away, so that reference isn't a bulk crystal's at a set Fermi level. The shift is the rise that the dopant gives to the bands of Ge against those of Si, from the electrostatic potential at each side's deep atoms, followed along its slope to the boundary. Only one of the cell's two interfaces is doped. An offset is the edge of Ge less that of Si. Te was also tried as an interstitial, with DFT only where the potential put that near the lowest. Sites that replace different atoms are compared at the chemical potentials that the crystals Si and Ge set.", "warnings": ["There is no value at a lower density, so how far the results are from a lone dopant's is untested.", "Some of these results are doubtful; see the notes after them."], "dopant_density_in_1e14_per_cm2": 1.95, "segregation_energy_eV": {"from the interior of Si": {"r2SCAN": null, "HSE06": null}, "from the interior of Ge": {"r2SCAN": null, "HSE06": null}}, "band_offset_shift_eV": {"r2SCAN": null, "HSE06": null}, "lowest_site_at_the_interface": {"relaxed_in": "r2SCAN", "place": "the second atomic layer of Si", "sort": "in place of Si", "height_over_the_boundary_A": -2.0, "neighbours": "2 Si at 2.53 to 2.55 Å", "replaces_atom": 65, "an_atom_beside_it_bonds_to_one_beside_its_copy_in_the_next_cell": true, "largest_move_of_another_atom_A": 0.8}, "partition_energy_eV": {"inside Ge less inside Si": {"r2SCAN": null, "HSE06": null}}, "band_offsets_eV": {"r2SCAN": {"clean": {"valence": 0.84, "conduction": 0.27}}, "HSE06": {"clean": {"valence": 0.95, "conduction": 0.35}}}, "sites": [{"relaxed_in": "r2SCAN", "place": "the interior of Si", "sort": "in place of Si", "height_over_the_boundary_A": -14.6, "neighbours": "2 Si at 2.53 to 2.55 Å", "replaces_atom": 33, "an_atom_beside_it_bonds_to_one_beside_its_copy_in_the_next_cell": true, "largest_move_of_another_atom_A": 0.8, "counts_as_the_interface": false, "energy_eV": {"r2SCAN": 0.0, "HSE06": 0.01}}, {"relaxed_in": "r2SCAN", "place": "the sixth atomic layer of Si", "sort": "in place of Si", "height_over_the_boundary_A": -8.3, "neighbours": "2 Si at 2.53 to 2.55 Å", "replaces_atom": 49, "an_atom_beside_it_bonds_to_one_beside_its_copy_in_the_next_cell": true, "largest_move_of_another_atom_A": 0.8, "counts_as_the_interface": false, "energy_eV": {"r2SCAN": 0.0}}, {"relaxed_in": "r2SCAN", "place": "the third atomic layer of Si", "sort": "in place of Si", "height_over_the_boundary_A": -4.3, "neighbours": "2 Si at 2.53 to 2.55 Å", "replaces_atom": 61, "an_atom_beside_it_bonds_to_one_beside_its_copy_in_the_next_cell": true, "largest_move_of_another_atom_A": 0.8, "counts_as_the_interface": true, "energy_eV": {"r2SCAN": 0.01, "HSE06": 0.01}, "band_offset_shift_eV": {"r2SCAN": null, "HSE06": null}}, {"relaxed_in": "r2SCAN", "place": "the second atomic layer of Si", "sort": "in place of Si", "height_over_the_boundary_A": -2.0, "neighbours": "2 Si at 2.53 to 2.55 Å", "replaces_atom": 65, "an_atom_beside_it_bonds_to_one_beside_its_copy_in_the_next_cell": true, "largest_move_of_another_atom_A": 0.8, "counts_as_the_interface": true, "energy_eV": {"r2SCAN": 0.0, "HSE06": 0.0}, "band_offset_shift_eV": {"r2SCAN": null, "HSE06": null}}, {"relaxed_in": "r2SCAN", "place": "the first atomic layer of Si", "sort": "in place of Si", "height_over_the_boundary_A": -1.1, "neighbours": "1 Si at 2.54 Å and 1 Ge at 2.60 Å", "replaces_atom": 69, "an_atom_beside_it_bonds_to_one_beside_its_copy_in_the_next_cell": true, "largest_move_of_another_atom_A": 0.8, "counts_as_the_interface": true, "energy_eV": {"r2SCAN": 0.05}, "band_offset_shift_eV": {"r2SCAN": null}}, {"relaxed_in": "r2SCAN", "place": "the first atomic layer of Ge", "sort": "in place of Ge", "height_over_the_boundary_A": 1.1, "neighbours": "1 Si at 2.51 Å and 3 Ge at 2.60 to 3.11 Å", "replaces_atom": 73, "an_atom_beside_it_bonds_to_one_beside_its_copy_in_the_next_cell": true, "largest_move_of_another_atom_A": 0.8, "counts_as_the_interface": true, "energy_eV": {"r2SCAN": 0.23}, "band_offset_shift_eV": {"r2SCAN": null}}, {"relaxed_in": "r2SCAN", "place": "the interior of Ge", "sort": "in place of Ge", "height_over_the_boundary_A": 14.3, "neighbours": "2 Ge at 2.58 to 2.60 Å", "replaces_atom": 105, "an_atom_beside_it_bonds_to_one_beside_its_copy_in_the_next_cell": true, "largest_move_of_another_atom_A": 0.7, "counts_as_the_interface": false, "energy_eV": {"r2SCAN": 0.28}}, {"relaxed_in": "r2SCAN", "place": "the interior of Ge", "sort": "in place of Ge", "height_over_the_boundary_A": 14.3, "neighbours": "3 Ge at 2.61 to 2.74 Å", "replaces_atom": 105, "largest_move_of_another_atom_A": 1.1, "counts_as_the_interface": false, "energy_eV": {"r2SCAN": 0.25, "HSE06": 0.23}}], "change_in_an_electrons_potential_energy": {"about": "In r²SCAN, with the dopant on that lowest site: the median over the other atoms in slices of 4 Å, against the deep atoms of Si.", "height_over_the_boundary_A": [-27, -22, -17, -14, -10, -6, -2, 2, 6, 10, 14, 18, 22, 26, 29], "eV": [0.02, 0.01, 0.01, 0.0, -0.01, -0.04, 0.08, 0.01, 0.03, 0.03, 0.02, 0.02, 0.02, 0.02, 0.01]}, "why_null": ["For r²SCAN's segregation energy from Si, HSE06's segregation energy from Si, r²SCAN's segregation energy from Ge, HSE06's segregation energy from Ge, r²SCAN's shift, HSE06's shift, r²SCAN's partition energy, HSE06's partition energy and a shift in sites: a site's form may exist only in a dense sheet, and no wider cell bore it out."], "structures": {"about": "Cartesian positions in Å, both relaxed in r²SCAN. The doped one has the lowest site at the interface, and began from PET-MAD's relaxed structure. Atoms count from 1.", "cell": [[7.6995, 0.0, 0.0], [-3.8497, 6.668, 0.0], [0.0, 0.0, 58.1917]], "boundary_z": 27.82, "clean": ["Si 0.001 -0.001 0.702", "Si -1.924 3.333 0.703", "Si 3.851 0.000 0.702", "Si 1.926 3.333 0.702", "Si 0.001 2.222 1.483", "Si -1.924 5.556 1.483", "Si 3.851 2.222 1.483", "Si 1.926 5.556 1.483", "Si 0.001 2.222 3.841", "Si -1.924 5.556 3.841", "Si 3.850 2.222 3.841", "Si 1.925 5.556 3.841", "Si 1.926 1.111 4.627", "Si 0.001 4.445 4.627", "Si 5.775 1.111 4.627", "Si 3.850 4.445 4.627", "Si 1.925 1.111 6.984", "Si 0.000 4.445 6.984", "Si 5.774 1.111 6.983", "Si 3.850 4.445 6.983", "Si 0.000 0.000 7.769", "Si -1.925 3.334 7.769", "Si 3.850 0.000 7.769", "Si 1.925 3.334 7.769", "Si -0.001 0.000 10.125", "Si -1.926 3.334 10.125", "Si 3.849 0.000 10.125", "Si 1.924 3.334 10.125", "Si 0.000 2.223 10.910", "Si -1.925 5.557 10.911", "Si 3.849 2.223 10.911", "Si 1.924 5.557 10.911", "Si -0.001 2.223 13.267", "Si -1.926 5.557 13.267", "Si 3.848 2.223 13.267", "Si 1.924 5.557 13.267", "Si 1.924 1.112 14.052", "Si -0.001 4.446 14.052", "Si 5.774 1.112 14.052", "Si 3.849 4.446 14.052", "Si 1.923 1.112 16.409", "Si -0.002 4.446 16.409", "Si 5.773 1.112 16.409", "Si 3.848 4.446 16.409", "Si -0.001 0.001 17.194", "Si -1.926 3.335 17.194", "Si 3.848 0.001 17.194", "Si 1.923 3.335 17.194", "Si -0.002 0.001 19.551", "Si -1.927 3.335 19.551", "Si 3.848 0.001 19.551", "Si 1.923 3.335 19.551", "Si -0.002 2.224 20.336", "Si -1.927 5.558 20.336", "Si 3.848 2.224 20.336", "Si 1.923 5.558 20.336", "Si -0.003 2.224 22.693", "Si -1.928 5.558 22.693", "Si 3.847 2.224 22.693", "Si 1.922 5.558 22.693", "Si 1.922 1.113 23.478", "Si -0.002 4.447 23.478", "Si 5.772 1.113 23.478", "Si 3.847 4.447 23.478", "Si 1.922 1.113 25.837", "Si -0.003 4.447 25.837", "Si 5.772 1.113 25.837", "Si 3.847 4.447 25.837", "Si -0.003 0.001 26.617", "Si -1.927 3.335 26.617", "Si 3.847 0.002 26.617", "Si 1.922 3.335 26.617", "Ge -0.003 0.001 29.015", "Ge -1.927 3.336 29.015", "Ge 3.847 0.002 29.015", "Ge 1.922 3.335 29.015", "Ge -0.002 2.224 29.899", "Ge -1.927 5.558 29.899", "Ge 3.847 2.224 29.899", "Ge 1.922 5.558 29.899", "Ge -0.003 2.223 32.340", "Ge -1.928 5.557 32.340", "Ge 3.847 2.224 32.340", "Ge 1.922 5.558 32.340", "Ge 1.923 1.112 33.221", "Ge -0.002 4.446 33.221", "Ge 5.772 1.112 33.221", "Ge 3.847 4.446 33.221", "Ge 1.923 1.112 35.664", "Ge -0.002 4.446 35.665", "Ge 5.772 1.112 35.664", "Ge 3.847 4.446 35.664", "Ge -0.002 0.001 36.546", "Ge -1.927 3.335 36.546", "Ge 3.848 0.001 36.546", "Ge 1.923 3.334 36.546", "Ge -0.002 0.001 38.989", "Ge -1.926 3.334 38.990", "Ge 3.848 0.000 38.990", "Ge 1.924 3.334 38.990", "Ge -0.001 2.223 39.871", "Ge -1.926 5.557 39.871", "Ge 3.849 2.223 39.871", "Ge 1.924 5.557 39.871", "Ge -0.001 2.222 42.315", "Ge -1.926 5.557 42.315", "Ge 3.849 2.223 42.315", "Ge 1.924 5.556 42.315", "Ge 1.925 1.111 43.196", "Ge -0.001 4.445 43.196", "Ge 5.774 1.111 43.196", "Ge 3.849 4.445 43.196", "Ge 1.925 1.111 45.640", "Ge 0.000 4.445 45.640", "Ge 5.775 1.111 45.640", "Ge 3.850 4.445 45.640", "Ge 0.000 -0.001 46.521", "Ge -1.925 3.333 46.522", "Ge 3.850 -0.001 46.521", "Ge 1.925 3.334 46.522", "Ge 0.001 -0.001 48.965", "Ge -1.924 3.333 48.965", "Ge 3.850 -0.001 48.965", "Ge 1.925 3.333 48.965", "Ge 0.001 2.222 49.847", "Ge -1.924 5.556 49.847", "Ge 3.851 2.221 49.847", "Ge 1.926 5.556 49.847", "Ge 0.001 2.222 52.290", "Ge -1.924 5.556 52.290", "Ge 3.850 2.222 52.290", "Ge 1.926 5.556 52.290", "Ge 1.926 1.110 53.171", "Ge 0.001 4.444 53.171", "Ge 5.776 1.111 53.171", "Ge 3.851 4.444 53.171", "Ge 1.926 1.111 55.612", "Ge 0.001 4.445 55.612", "Ge 5.775 1.111 55.612", "Ge 3.851 4.445 55.612", "Ge 0.001 -0.001 56.497", "Ge -1.924 3.333 56.497", "Ge 3.851 -0.001 56.497", "Ge 1.926 3.333 56.497"], "doped": ["Si 0.007 -0.009 0.622", "Si -1.918 3.325 0.622", "Si 3.857 -0.009 0.622", "Si 1.932 3.325 0.622", "Si 0.008 2.213 1.398", "Si -1.917 5.547 1.398", "Si 3.858 2.213 1.398", "Si 1.933 5.547 1.398", "Si 0.013 2.210 3.753", "Si -1.912 5.544 3.753", "Si 3.863 2.210 3.753", "Si 1.938 5.544 3.753", "Si 1.939 1.098 4.534", "Si 0.014 4.432 4.534", "Si 5.789 1.098 4.534", "Si 3.864 4.432 4.534", "Si 1.944 1.095 6.886", "Si 0.019 4.429 6.887", "Si 5.793 1.096 6.887", "Si 3.869 4.429 6.887", "Si 0.020 -0.017 7.667", "Si -1.905 3.318 7.669", "Si 3.869 -0.016 7.668", "Si 1.945 3.317 7.667", "Si 0.025 -0.019 10.020", "Si -1.900 3.315 10.023", "Si 3.874 -0.019 10.021", "Si 1.950 3.314 10.020", "Si 0.027 2.202 10.801", "Si -1.899 5.537 10.803", "Si 3.875 2.203 10.804", "Si 1.951 5.537 10.799", "Si 0.032 2.200 13.153", "Si -1.895 5.535 13.157", "Si 3.879 2.200 13.157", "Si 1.956 5.534 13.151", "Si 1.956 1.089 13.941", "Si 0.033 4.422 13.932", "Si 5.807 1.087 13.932", "Si 3.880 4.423 13.937", "Si 1.960 1.086 16.296", "Si 0.038 4.419 16.284", "Si 5.812 1.084 16.284", "Si 3.883 4.421 16.290", "Si 0.035 -0.026 17.077", "Si -1.888 3.308 17.057", "Si 3.890 -0.028 17.066", "Si 1.961 3.309 17.077", "Si 0.038 -0.028 19.434", "Si -1.886 3.307 19.404", "Si 3.897 -0.033 19.417", "Si 1.964 3.307 19.434", "Si 0.031 2.199 20.205", "Si -1.877 5.525 20.191", "Si 3.897 2.190 20.191", "Si 1.966 5.528 20.225", "Si 0.029 2.201 22.560", "Si -1.871 5.503 22.542", "Si 3.918 2.195 22.542", "Si 1.966 5.528 22.584", "Si 1.978 1.076 23.232", "Si 0.046 4.414 23.378", "Si 5.821 1.079 23.378", "Si 3.901 4.411 23.332", "Te 1.722 1.223 25.741", "Si -0.028 4.492 25.737", "Si 5.716 1.105 25.737", "Si 3.978 4.366 25.662", "Si -0.647 -0.454 26.803", "Si -1.869 3.296 26.560", "Si 3.818 0.013 26.540", "Si 1.991 4.113 26.803", "Ge -0.081 -0.004 29.059", "Ge -1.967 3.353 28.961", "Ge 3.808 0.019 28.958", "Ge 1.883 3.399 29.059", "Ge -0.049 2.246 29.860", "Ge -1.964 5.575 29.855", "Ge 3.810 2.240 29.855", "Ge 1.845 5.598 30.003", "Ge -0.050 2.246 32.309", "Ge -1.976 5.573 32.303", "Ge 3.805 2.251 32.303", "Ge 1.836 5.603 32.415", "Ge 1.880 1.132 33.177", "Ge -0.078 4.454 33.232", "Ge 5.724 1.167 33.232", "Ge 3.792 4.474 33.191", "Ge 1.879 1.133 35.623", "Ge -0.062 4.459 35.664", "Ge 5.727 1.151 35.664", "Ge 3.806 4.465 35.635", "Ge -0.043 0.022 36.512", "Ge -1.982 3.362 36.555", "Ge 3.801 0.023 36.516", "Ge 1.880 3.353 36.512", "Ge -0.037 0.018 38.954", "Ge -1.970 3.355 38.985", "Ge 3.808 0.019 38.957", "Ge 1.886 3.350 38.954", "Ge -0.037 2.239 39.837", "Ge -1.964 5.581 39.846", "Ge 3.805 2.237 39.846", "Ge 1.887 5.574 39.830", "Ge -0.030 2.235 42.277", "Ge -1.957 5.574 42.283", "Ge 3.815 2.234 42.283", "Ge 1.893 5.570 42.271", "Ge 1.892 1.125 43.164", "Ge -0.030 4.458 43.153", "Ge 5.744 1.123 43.153", "Ge 3.818 4.459 43.155", "Ge 1.900 1.121 45.601", "Ge -0.023 4.454 45.593", "Ge 5.751 1.119 45.593", "Ge 3.825 4.454 45.594", "Ge -0.024 0.007 46.474", "Ge -1.947 3.342 46.469", "Ge 3.828 0.008 46.472", "Ge 1.902 3.343 46.474", "Ge -0.016 0.004 48.912", "Ge -1.940 3.338 48.909", "Ge 3.835 0.004 48.911", "Ge 1.909 3.339 48.912", "Ge -0.015 2.226 49.788", "Ge -1.939 5.560 49.788", "Ge 3.836 2.226 49.788", "Ge 1.910 5.560 49.790", "Ge -0.008 2.222 52.227", "Ge -1.932 5.556 52.226", "Ge 3.843 2.222 52.226", "Ge 1.917 5.556 52.228", "Ge 1.919 1.110 53.103", "Ge -0.007 4.444 53.104", "Ge 5.768 1.110 53.104", "Ge 3.844 4.444 53.104", "Ge 1.925 1.106 55.539", "Ge 0.000 4.440 55.540", "Ge 5.775 1.106 55.540", "Ge 3.850 4.440 55.540", "Ge 0.001 -0.006 56.420", "Ge -1.924 3.328 56.421", "Ge 3.851 -0.006 56.420", "Ge 1.926 3.328 56.420"]}, "notes_on_the_results": {"warnings": ["On one or more of the main sites, an atom beside Te bonds to one beside its copy in the next cell. A lone dopant may not be able to take that form, so any values at the lower density are the better guide."]}, "run_times": ["r²SCAN relaxation in our DFT code, 37 runs (144 atoms): 101 to 564 s each on 16 vCPUs (AMD EPYC).", "search of the dopant's sites with the learned potential PET-MAD (144 atoms): 346 s on 16 vCPUs (AMD EPYC).", "r²SCAN single point in our DFT code, 20 runs (2 to 144 atoms): 4 to 346 s each on 16 vCPUs (AMD EPYC, Intel Xeon).", "r²SCAN single point in our DFT code, 9 runs (144 atoms): 250 to 377 s each on 32 vCPUs (AMD EPYC).", "HSE06 single point in our DFT code (144 atoms): 297 s on 60 vCPUs (Intel Xeon).", "HSE06 single point in our DFT code, 4 runs (144 atoms): 208 to 257 s each on 32 vCPUs (AMD EPYC).", "HSE06 single point in our DFT code, 7 runs (2 to 144 atoms): 5 to 205 s each on 16 vCPUs (AMD EPYC).", "r²SCAN band edges of a bulk crystal in our DFT code, 4 runs (2 atoms): 3 to 5 s each on 16 vCPUs (AMD EPYC).", "HSE06 band edges of a bulk crystal in our DFT code, 2 runs (2 atoms): 6 to 8 s each on 16 vCPUs (AMD EPYC)."]}